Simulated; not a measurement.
{"material": "amorphous SiO₂/largely crystalline HfO₂ with an oxide layer of 75% Th and 25% Mo", "family": "dipole layers between amorphous silica and largely crystalline hafnia", "design": {"dopant": "Mo", "codopant": "Th", "share": 75}, "added_cations_1e14_per_cm2": {"Mo": 1.81, "Th": 5.44}, "method": "Learned potentials made this structure. NEP89 quenched the two films, and PET-MAD relaxed them, and then, with every mass set to 25 u, melted the middle of the stack at 5000 K, held it at 3200 K for 4.5 ps, cooled it to 1400 K in 9 ps and then to 100 K, and relaxed it. r²SCAN at 500 eV (PAW, Γ point, dipole correction) then relaxed it for up to 12 steps, towards 0.12 eV/Å. Atoms tagged 0 stayed where the potentials put them, and those tagged 2 moved as one body. The undoped stacks' and crystalline oxides' values were calculated beforehand in the DFT code, with the same PAW files. A threshold shift is the vacuum step of a blank, which is the same stack with a layer of HfO₂, less this stack's.", "check_against_measurements": "This method missed its check: for six elements, differences between mean shifts were 0.32 V off, where 0.25 was allowed and predicting no change gives 0.44. That supports a large change's direction, and not its size. The other quantities are unchecked. No measured shift was compared for Mo. No measured shift was compared for Th.", "limits": "There is no silicon channel, gate metal or fixed charge, and the layer was put at the interface by hand. The potentials have no explicit long-range electrostatics. PET-MAD's energies favour large dipoles more than r²SCAN's do, so it probably exaggerates differences between layers. The slab's free faces can set its gap. The melt's height is fixed by an assumed volume for each oxide, which the added thickness mostly repeats.", "note": "This is one small glass. Its step scatters from glass to glass by 0.6 to 1.2 V, depending on the layer, so only the mean of many is a prediction. A state's shares are as the DFT code divides it among the atoms, and another division would give other shares.", "zero_of_the_shifts": "The blank only adds HfO₂ to HfO₂, which should shift nothing, yet its vacuum step lies 0.26 ± 0.05 V from that of the stack with no layer, for an unknown cause. So the zero of these shifts is unsure by about that much, and those from the blank were mostly more negative than the measured ones.", "threshold_shift_of_all_cells_V": {"mean": -0.302, "standard_error": 0.068, "cells": 125, "mean_from_the_stack_with_no_layer": -0.033}, "r2SCAN": {"vacuum_step_hafnia_less_silica_eV": -1.381, "slab_gap_eV": 3.026, "highest_filled_state_shares": {"O": 0.95, "Si": 0.0, "Hf": 0.05, "Th": 0.0, "Mo": 0.0}, "lowest_empty_state_shares": {"O": 0.4, "Si": 0.01, "Hf": 0.0, "Th": 0.03, "Mo": 0.56}, "threshold_shift_V": 0.413, "largest_force_left_eV_per_angstrom": 0.101, "dopants": {"Mo": {"effective_coordination_number": 3.94, "oxygen_bond_angstrom": 1.772, "share_of_its_oxygens_on_Si": 0.12, "share_of_its_oxygens_on_Hf": 0.12}, "Th": {"effective_coordination_number": 5.63, "oxygen_bond_angstrom": 2.343, "share_of_its_oxygens_on_Si": 0.5, "share_of_its_oxygens_on_Hf": 0.39}}, "Si_O_Si_bridges": 40, "oxygens_on_one_Si": 17, "O_O_bonds": 0}, "structure_from_the_learned_potentials": {"cell_angstrom": [10.5, 10.5, 30.0], "elements": "O O O Si O O Si O O Si Si Si O O Si Si O Si O Si O Si Si Si O O Si O Si O O O Si Si O O Si O O Si O O Si O O O O O O O O O O Si O Si Si O O Si O O O O O O O O Si O O O O Hf Hf O O O O O O O O Hf Hf O O Hf O O O Hf O O O O Hf Hf O O O O Hf O Hf O O O Hf O Hf Hf O O O O O Hf Hf Hf O O O Hf Hf O O Hf O Hf O O O Hf O Hf O O O O Hf O Hf O O Th Th O O Th Th O Th Mo O O O O Mo O O O O O Th O O O O O", "tags": "01101111001111000100001000001101110101111011110100001100111001111000101021211221222121121211111111222211122221221211122112212211122222112112221111111111111111111111111111", "positions_angstrom": [[9.99, 1.163, 5.408], [8.614, 2.834, 12.363], [6.938, 1.226, 13.629], [6.334, 0.602, 7.198], [10.188, 8.125, 9.347], [1.948, 4.207, 14.529], [0.027, 2.697, 18.721], [0.135, 0.727, 12.07], [8.33, 4.993, 7.901], [7.31, 4.896, 9.165], [0.06, 1.902, 9.351], [5.869, 9.357, 9.347], [9.116, 9.286, 11.41], [0.61, 2.908, 10.492], [10.016, 8.405, 7.789], [2.273, 7.023, 7.018], [2.165, 5.665, 6.12], [6.745, 7.065, 11.181], [5.89, 4.426, 8.484], [10.462, 2.546, 6.197], [2.137, 4.033, 8.19], [7.879, 7.685, 5.975], [4.49, 3.776, 11.34], [8.198, 4.75, 6.284], [9.816, 9.944, 7.288], [5.176, 10.099, 6.646], [4.969, 8.501, 6.868], [7.59, 0.715, 6.18], [7.61, 4.235, 12.059], [6.847, 6.344, 9.748], [8.616, 7.689, 7.413], [0.046, 4.93, 12.896], [3.056, 5.073, 13.716], [10.352, 8.414, 10.906], [2.608, 6.528, 8.543], [7.921, 4.055, 10.383], [9.007, 10.452, 5.963], [3.415, 3.904, 12.576], [3.823, 4.632, 10.144], [0.941, 5.954, 12.01], [4.721, 2.211, 10.948], [3.49, 7.952, 6.424], [5.54, 0.471, 13.932], [10.392, 7.131, 11.834], [9.06, 1.418, 9.777], [5.115, 10.494, 12.429], [8.546, 9.016, 5.211], [1.951, 6.317, 16.274], [6.987, 0.029, 8.563], [0.841, 7.789, 7.068], [8.214, 6.169, 5.441], [1.482, 3.083, 5.837], [6.732, 8.672, 10.541], [4.277, 0.688, 11.227], [6.249, 7.796, 6.13], [5.566, 3.624, 7.086], [2.477, 5.131, 9.372], [5.647, 7.182, 12.335], [1.048, 0.584, 9.525], [2.477, 4.132, 6.605], [10.492, 2.224, 7.78], [5.925, 4.238, 11.863], [4.689, 10.319, 9.936], [1.325, 9.069, 11.144], [8.984, 0.486, 15.017], [5.664, 2.043, 7.398], [4.088, 3.887, 6.457], [4.992, 8.235, 8.457], [1.309, 0.162, 11.058], [6.736, 4.058, 6.037], [1.396, 5.432, 10.545], [9.41, 3.754, 5.854], [3.553, 0.625, 22.775], [8.479, 0.644, 20.549], [2.14, 5.882, 23.26], [3.754, 0.169, 19.157], [10.406, 8.502, 15.614], [8.761, 2.384, 24.739], [8.763, 9.379, 24.741], [2.348, 5.806, 21.123], [1.025, 0.633, 22.974], [6.276, 4.134, 22.975], [0.703, 9.383, 24.786], [7.931, 2.547, 14.976], [10.057, 0.632, 24.367], [7.198, 7.457, 18.719], [9.885, 2.998, 14.784], [2.141, 9.382, 23.26], [7.793, 6.004, 12.095], [8.762, 5.884, 24.742], [7.377, 4.247, 13.85], [0.987, 5.443, 19.434], [8.63, 6.334, 15.607], [7.475, 9.447, 21.11], [5.458, 3.87, 18.745], [4.49, 1.711, 14.286], [8.811, 4.451, 20.768], [7.096, 2.775, 18.162], [8.804, 7.627, 22.782], [3.511, 9.38, 24.733], [8.805, 0.628, 22.784], [0.702, 2.383, 24.788], [6.58, 7.584, 20.546], [10.07, 5.951, 20.637], [4.219, 4.286, 20.327], [6.277, 0.635, 22.974], [3.551, 4.129, 22.777], [1.023, 4.132, 22.972], [4.804, 7.632, 24.361], [7.813, 2.478, 21.132], [7.393, 9.383, 23.267], [2.139, 2.383, 23.259], [4.876, 6.304, 20.258], [5.95, 2.382, 24.788], [7.365, 5.85, 21.221], [2.055, 7.197, 18.959], [6.506, 0.854, 19.321], [4.804, 0.631, 24.36], [10.057, 4.132, 24.366], [1.625, 0.005, 19.457], [10.291, 0.094, 20.277], [1.026, 7.632, 22.974], [6.278, 7.634, 22.976], [1.003, 7.789, 17.233], [4.804, 4.132, 24.361], [5.951, 5.882, 24.789], [1.307, 1.765, 18.612], [7.943, 6.018, 17.533], [7.75, 9.127, 16.742], [7.391, 2.383, 23.266], [3.509, 2.38, 24.73], [3.511, 5.884, 24.731], [0.704, 5.881, 24.786], [10.056, 7.631, 24.366], [6.702, 1.683, 16.522], [3.269, 7.608, 20.631], [3.553, 7.628, 22.775], [4.3, 2.377, 20.865], [1.253, 9.595, 17.843], [8.802, 4.131, 22.784], [7.392, 5.883, 23.268], [5.951, 9.384, 24.788], [4.93, 0.539, 20.642], [4.96, 8.863, 20.62], [3.466, 3.311, 16.519], [4.036, 5.665, 17.127], [8.172, 0.694, 11.519], [4.386, 7.942, 17.37], [9.033, 1.961, 18.7], [0.0, 4.94, 15.643], [5.416, 9.807, 17.332], [1.673, 1.562, 14.766], [6.611, 6.381, 14.248], [8.791, 9.266, 15.327], [5.52, 9.843, 15.054], [4.3, 5.571, 14.618], [2.284, 6.267, 12.9], [2.709, 0.751, 11.631], [3.186, 1.862, 15.575], [8.041, 3.855, 16.567], [3.515, 0.468, 16.56], [8.038, 4.549, 18.924], [2.86, 4.548, 18.946], [10.115, 6.499, 17.861], [0.654, 2.8, 12.78], [0.286, 3.979, 17.719], [6.184, 5.952, 16.529], [2.244, 9.308, 21.083], [0.108, 3.506, 20.154], [7.923, 8.534, 13.979]]}, "structure_after_r2SCAN": {"cell_angstrom": [10.5, 10.5, 30.0], "elements": "O O O Si O O Si O O Si Si Si O O Si Si O Si O Si O Si Si Si O O Si O Si O O O Si Si O O Si O O Si O O Si O O O O O O O O O O Si O Si Si O O Si O O O O O O O O Si O O O O Hf Hf O O O O O O O O Hf Hf O O Hf O O O Hf O O O O Hf Hf O O O O Hf O Hf O O O Hf O Hf Hf O O O O O Hf Hf Hf O O O Hf Hf O O Hf O Hf O O O Hf O Hf O O O O Hf O Hf O O Th Th O O Th Th O Th Mo O O O O Mo O O O O O Th O O O O O", "tags": "01101111001111000100001000001101110101111011110100001100111001111000101021211221222121121211111111222211122221221211122112212211122222112112221111111111111111111111111111", "positions_angstrom": [[9.99, 1.163, 5.408], [8.64, 2.986, 12.423], [6.799, 1.636, 13.688], [6.334, 0.602, 7.198], [10.187, 8.15, 9.349], [2.08, 4.355, 14.518], [0.062, 3.215, 18.414], [0.22, 0.77, 12.105], [8.33, 4.993, 7.901], [7.31, 4.896, 9.165], [0.017, 1.942, 9.384], [5.89, 9.383, 9.32], [9.166, 9.353, 11.427], [0.592, 2.935, 10.538], [10.016, 8.405, 7.789], [2.273, 7.023, 7.018], [2.165, 5.665, 6.12], [6.75, 7.123, 11.056], [5.89, 4.426, 8.484], [10.462, 2.546, 6.197], [2.137, 4.033, 8.19], [7.879, 7.685, 5.975], [4.54, 3.848, 11.262], [8.198, 4.75, 6.284], [9.816, 9.944, 7.288], [5.176, 10.099, 6.646], [4.969, 8.501, 6.868], [7.59, 0.715, 6.18], [7.651, 4.375, 12.011], [6.813, 6.364, 9.655], [8.616, 7.689, 7.413], [0.124, 5.035, 12.881], [3.159, 5.19, 13.631], [10.386, 8.484, 10.892], [2.608, 6.528, 8.543], [8.026, 4.142, 10.376], [9.007, 10.452, 5.963], [3.52, 4.025, 12.528], [3.845, 4.706, 10.096], [1.001, 6.028, 11.944], [4.708, 2.291, 10.835], [3.49, 7.952, 6.424], [5.459, 0.78, 13.926], [10.452, 7.207, 11.832], [9.032, 1.457, 9.872], [5.237, 10.688, 12.404], [8.546, 9.016, 5.211], [2.023, 6.742, 16.126], [6.987, 0.029, 8.563], [0.841, 7.789, 7.068], [8.214, 6.169, 5.441], [1.482, 3.083, 5.837], [6.803, 8.707, 10.473], [4.331, 0.766, 11.181], [6.249, 7.796, 6.13], [5.566, 3.624, 7.086], [2.481, 5.138, 9.349], [5.609, 7.238, 12.177], [1.034, 0.642, 9.533], [2.477, 4.132, 6.605], [10.492, 2.224, 7.78], [5.991, 4.299, 11.732], [4.717, 10.334, 9.932], [1.365, 9.128, 11.112], [9.101, 0.79, 14.404], [5.664, 2.043, 7.398], [4.088, 3.887, 6.457], [4.992, 8.235, 8.457], [1.358, 0.225, 11.052], [6.736, 4.058, 6.037], [1.391, 5.446, 10.507], [9.41, 3.754, 5.854], [3.823, 1.204, 22.527], [8.607, 1.2, 20.35], [2.411, 6.461, 23.012], [3.791, 0.75, 18.852], [10.498, 8.826, 15.285], [9.032, 2.962, 24.492], [9.034, 9.958, 24.493], [2.561, 6.351, 20.876], [1.296, 1.211, 22.727], [6.547, 4.712, 22.727], [0.974, 9.962, 24.539], [7.885, 2.926, 14.951], [10.328, 1.21, 24.119], [7.288, 8.048, 18.472], [9.835, 3.413, 14.878], [2.412, 9.961, 23.013], [7.833, 6.167, 11.975], [9.033, 6.462, 24.494], [7.37, 4.528, 13.741], [1.035, 5.991, 19.14], [8.667, 6.7, 15.408], [7.732, 9.938, 20.864], [5.466, 4.357, 18.753], [4.271, 1.9, 14.163], [8.951, 4.98, 20.527], [7.057, 3.255, 18.084], [9.075, 8.205, 22.535], [3.782, 9.959, 24.485], [9.076, 1.206, 22.536], [0.973, 2.962, 24.54], [6.723, 8.144, 20.324], [10.246, 6.455, 20.456], [4.144, 4.842, 20.226], [6.548, 1.213, 22.727], [3.822, 4.708, 22.529], [1.294, 4.711, 22.724], [5.075, 8.211, 24.114], [7.994, 3.058, 20.911], [7.663, 9.962, 23.02], [2.41, 2.962, 23.012], [5.016, 6.857, 20.099], [6.221, 2.961, 24.54], [7.586, 6.445, 20.978], [2.027, 7.786, 18.796], [6.477, 1.47, 19.336], [5.075, 1.21, 24.113], [10.328, 4.71, 24.118], [1.677, 0.596, 19.159], [10.458, 0.785, 20.109], [1.297, 8.21, 22.726], [6.548, 8.212, 22.729], [1.074, 8.312, 17.012], [5.075, 4.711, 24.113], [6.222, 6.46, 24.541], [1.338, 2.289, 18.166], [7.988, 6.504, 17.339], [8.004, 9.725, 16.5], [7.662, 2.962, 23.019], [3.78, 2.959, 24.483], [3.782, 6.462, 24.484], [0.975, 6.46, 24.539], [10.327, 8.21, 24.118], [6.772, 1.976, 16.529], [3.436, 8.184, 20.295], [3.824, 8.207, 22.528], [3.754, 2.899, 20.651], [1.082, 10.12, 17.649], [9.072, 4.709, 22.536], [7.662, 6.462, 23.021], [6.222, 9.963, 24.54], [4.761, 1.14, 20.454], [5.132, 9.486, 20.248], [3.701, 3.612, 16.458], [4.087, 6.065, 16.958], [8.218, 0.746, 11.697], [4.303, 8.386, 17.479], [9.069, 2.478, 18.459], [0.12, 5.446, 15.349], [5.504, 10.16, 17.327], [1.532, 1.842, 14.893], [6.641, 6.677, 14.108], [8.89, 9.632, 15.012], [5.502, 10.149, 15.05], [4.379, 5.779, 14.513], [2.334, 6.367, 12.836], [2.775, 0.783, 11.605], [3.115, 2.189, 15.58], [7.685, 4.346, 16.421], [3.554, 0.743, 16.422], [8.09, 5.06, 18.728], [2.897, 5.115, 18.705], [10.166, 7.054, 17.633], [0.58, 2.84, 12.869], [0.242, 4.537, 17.447], [6.195, 6.656, 16.381], [2.521, 9.964, 20.816], [0.209, 4.015, 19.848], [7.844, 8.863, 13.809]]}, "run_times": ["melt and quench of 2 cells with the learned potential PET-MAD, 64 runs (170 atoms): 2,316 to 6,025 s each on 4 vCPUs (AMD EPYC, Intel Xeon).", "r²SCAN relaxation, 127 runs (170 atoms): 137 to 1,621 s each on 16 vCPUs (AMD EPYC, Intel Xeon).", "HSE06 single point, 4 runs (170 atoms): 528 to 2,302 s each on 16 vCPUs (AMD EPYC, Intel Xeon)."]}